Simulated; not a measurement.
{"formula": "LiGaNpCl6", "space_group": "P4_2nm", "property": "electric field gradients and quadrupole couplings", "method": {"name": "r²SCAN+U (U = 1 eV on Np)", "program": "dft", "known_error": "In our tests on 74 crystals, none a known magnet or with a U, 83 quadrupole couplings lay typically 10% from the measured ones, but small ones can be far off, and in four salts with nearly degenerate d orbitals Fe's Mössbauer splittings were mostly 1.6 to 3 times too large."}, "notes": ["The gradients are for atoms at rest. Vzz is the tensor's principal value of largest size. A coupling is the size of eQVzz/h, for the isotope's tabulated quadrupole moment Q (Stone, IAEA, INDC(NDS)-0833, 2021). A site's number counts its element's sites in the structure's order.", "Spin–orbit coupling is left out, which can move the gradients at and beside Np. In our tests it moved some heavy elements' by next to nothing, and Bi's in Bi₂Se₃ by over half.", "The gradients are those of the magnetic state, whose order, uneven filling of the orbitals or slight distortion can give a site a gradient or an asymmetry that the structure's symmetry forbids. Where it makes a site's atoms differ, the largest is given. An NQR line leaves out the hyperfine field of that order, which would split it.", "The remaining notes are on the crystal's structure and ground state.", "The ground state's moments on neptunium are the spins alone, without the orbital moments that spin–orbit coupling brings. The real moments on neptunium, and their order, may be quite different, or they may vanish.", "r²SCAN+U can choose the wrong magnetic order, or give one to a crystal that really has none."], "caution": "Some of these results are doubtful; see the notes after them.", "structure": {"cell": {"a": 6.452, "c": 12.163}, "sites": [["Li", "2a", 0, 0, 0], ["Ga", "2a", 0, 0, 0.3336], ["Np", "2a", 0, 0, 0.6715], ["Cl", "4c", 0.183, 0.183, 0.8388], ["Cl", "4c", 0.2065, 0.2065, 0.5219], ["Cl", "4c", 0.2128, 0.2128, 0.1563]], "relaxed_in": "r²SCAN+U (U = 1 eV on Np)", "starting_structure": "a calculated one from the Alexandria database"}, "values": {"sites": {"Li": {"Vzz_1e21_V_per_m2": 0.021, "asymmetry": 0.6, "isotope": "7Li", "quadrupole_coupling_size_MHz": 0.02, "highest_NQR_line_MHz": 0.011}, "Ga": {"Vzz_1e21_V_per_m2": 0.39, "asymmetry": 0.31, "isotope": "69Ga", "quadrupole_coupling_size_MHz": 1.61, "highest_NQR_line_MHz": 0.817}, "Np": {"Vzz_1e21_V_per_m2": null}, "Cl1": {"Vzz_1e21_V_per_m2": 5.0, "asymmetry": 0.98, "isotope": "35Cl", "quadrupole_coupling_size_MHz": 9.89, "highest_NQR_line_MHz": 5.68}, "Cl2": {"Vzz_1e21_V_per_m2": -6.05, "asymmetry": 0.75, "Vzz_axis": "at right angles to c", "isotope": "35Cl", "quadrupole_coupling_size_MHz": 12.0, "highest_NQR_line_MHz": 6.52}, "Cl3": {"Vzz_1e21_V_per_m2": 6.56, "asymmetry": 0.72, "Vzz_axis": "at right angles to c (towards a neighbouring Np)", "isotope": "35Cl", "quadrupole_coupling_size_MHz": 13.0, "highest_NQR_line_MHz": 7.03}}}, "ground_state": {"method": "r²SCAN+U", "program": "dft", "energy_above_hull_meV_per_atom": 200, "magnetic_order": "ferromagnetic", "kind_of_order_is_decided_in_this_method": false}, "notes_on_the_results": {"notes": ["In 10²¹ V/m², Vzz comes out as −7.93 (asymmetry 0.66) at Np. That isn't given as a value, since the f shell may be partly filled, and this calculation can't be relied on for which of its orbitals are filled.", "By Löwdin's projections, Cl1's p orbital along the axis of Vzz holds 1.71 electrons, and the two across it 1.85 each on average; Cl2's p orbital along the axis of Vzz holds 1.87 electrons, and the two across it 1.76 each on average; Cl3's p orbital along the axis of Vzz holds 1.71 electrons, and the two across it 1.85 each on average. These counts move charge from anions to cations, so they compare only between sites with like neighbours, and to about 0.03 electron. In our tests an imbalance of under 0.2 electron followed the gradient poorly.", "Where the asymmetry is near 1, Vzz's sign and axis say little.", "The remaining notes are on the crystal's structure and ground state.", "The magnetic order is undecided, since the lowest states are too close to rank with confidence.", "The electrons with a U may settle in several states, and this is the lowest that a search found in this cell."]}, "run_times": {"this_property": ["r²SCAN+U single point with electric field gradients (18 atoms, 72 k-points, spin-polarised): 2.2 min on 16 vCPUs (Intel Xeon).", "r²SCAN+U single point (18 atoms, 72 k-points, spin-polarised): 49 s on 16 vCPUs (Intel Xeon).", "Together these used 49 vCPU-minutes."]}}